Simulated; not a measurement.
{"step": "WCp2* → W(cyclo[CCHCHCHCH])(Cp)* + H*", "abbreviations": {"Cp": "cyclopentadienyl, C5H5"}, "face": "W(110)", "about": "Part of a network of reactions for the thermal atomic layer deposition of W on itself. The slab was cut from the crystal at rev-vdW-DF2's lattice (a = 3.172 Å), and is 6.7 Å thick, with its lowest 50% of atoms held. In rev-vdW-DF2's tests of this slab with Cl, CO and an adatom, a finer k-mesh than the energies' moved an energy of adsorption by up to 0.04 eV (2.1%), a wider cell (where the site was the same) by 0.010 eV (0.5%), and more held layers by 0.02 eV (0.8%), where the percentages are of those energies' mean size.", "method": "Plane-wave PAW DFT in our DFT code. rev-vdW-DF2 made the structures and vibrations, from starts that learned potentials proposed, and r²SCAN+rVV10, optB88-vdW and RPBE are single points on those structures. optB88-vdW is close kin to rev-vdW-DF2, so their agreement shows little, and RPBE has no dispersion, so it binds large fragments too weakly. A star marks what is adsorbed. Each fragment is alone in its cell on a clean face, where a film that grows is crowded and rough. Energies are electronic, with no zero-point energy unless they say so. The slab is W100, with its lowest 50 atoms held, in a cell of 1.78 nm² by 25 Å, with a dipole correction. Its k-mesh is 2×2 shifted for structures and 3×3 shifted for energies, which are extrapolated from a Gaussian smearing of 0.2 eV. Each energy had a search for lower electronic states. rev-vdW-DF2's also tested for a magnet, and the other methods have spin only where it found one. Wavenumbers are with the slab held still, so by the reduced mass the stretch of a bond to one of its atoms is too low, by up to about half where that atom is much the lighter. Reactants and products are each at their lowest found, and apart, from runs that aren't among those timed here. Atoms count as bonded within 1.22 times the sum of their covalent radii plus 0.1 Å, and hollows of different stacking aren't told apart.", "search": "The learned potential PET-MAD began 18 scans and 40 guesses with the bonds half made, and refined the lowest, which it also tried at 24 other places. Another learned potential climbed from 32 copies of the lowest tops. DFT tried 4 of the lowest paths, and a lower one may exist. Moves between sites and conformers are taken to be faster than the step. One calculator jumped between all these structures, which is the likely cause of any warning on its trajectory's energy.", "known_errors": ["Against 15 barriers of small molecules on Ru, Rh, Ir and NiAl, derived from measurements (three are those of functionals that match molecular beams, one of them RPBE), the mean absolute error was 0.41 eV (46% of the mean size) in rev-vdW-DF2, 0.50 (55%) in r²SCAN+rVV10, 0.35 (39%) in optB88-vdW and 0.16 (18%) in RPBE. On average rev-vdW-DF2 put the 7 from the gas 0.56 eV (77%) too low, the 5 splittings on the surface 0.29 eV (31%) too low and the 3 recombinations 0.28 eV (22%) too high. In rev-vdW-DF2, 29 differences between them of over 0.2 eV (0.87 on average) were 58% off, and 86% had the right sign. So rev-vdW-DF2 missed our pass mark (0.2 eV and 25%, with differences under 50% off and 85% right in sign). RPBE met it. Trends between faces are barely tested. No measured case had a halogen, a precursor or a large ligand, or was on Mo or a silicide.", "In all 26 whole reactions that were checked against tabulated enthalpies (of metal halides, carbonyls and RuO₄), all four methods put the way from the gaseous precursor to the film too far uphill, by a mean 1.6 to 1.9 eV a molecule (47% to 57% of the mean size). Their spread doesn't show this error, and how it's shared among the steps is unknown.", "A random 162 steps were searched again on PET-MAD alone, about three times as hard and from another seed. In rev-vdW-DF2 its top was over 0.1 eV lower (about 14% of a typical barrier) in 24, and that much higher in 11. Only 10 of the lower ones were converged saddles that lead to the products, and those were at most 0.5 eV lower.", "As a test of the program alone, VASP made r²SCAN+rVV10 single points on the same structures for 1099 steps of smaller fragments without spin. Its barriers differed from our DFT code's by a mean 0.004 eV (0.6% of their mean size), and by at most 0.03."], "outcome": "The top is a saddle that was converged on DFT's forces, with a negative curvature along its mode. DFT relaxations from its two sides gave the structures before and after it. Those could stop at 0.05 eV/Å, so either may be a shelf and no true minimum.", "top_above_the_reactants_eV": {"rev-vdW-DF2": 0.35, "r²SCAN+rVV10": 0.35, "optB88-vdW": 0.42, "RPBE": 0.43, "range": "0.08 eV, 21% of their mean size (0.07 eV without RPBE)"}, "reaction_energy_eV": {"rev-vdW-DF2": -0.73, "r²SCAN+rVV10": -0.8, "optB88-vdW": -0.79, "RPBE": -0.84, "range": "0.11 eV, 14% of their mean size (0.07 eV without RPBE)", "signs": "agree"}, "rates": {"about": "By transition-state theory, at kT/h over the highest in free energy of the top and the two sides, with no tunnelling, diffusion or count of equivalent paths. Where two fragments meet, a constant is per site, and is to be multiplied by both coverages. The adsorbate's atoms vibrate harmonically on a rigid slab, with imaginary modes and those under 50 cm⁻¹ raised to that, which understates the entropy of what is loosely bound.", "°C": [200, 300, 400], "forward": {"rev-vdW-DF2_zero_point_change_to_the_top_eV": -0.16, "rev-vdW-DF2_prefactor_over_the_top_at_300_°C_per_s": "4.4e+12", "log10_rate_constant_per_s": {"rev-vdW-DF2": [10.6, 11.0, 11.3], "r²SCAN+rVV10": [10.6, 11.0, 11.3], "optB88-vdW": [9.8, 10.4, 10.8], "RPBE": [9.7, 10.3, 10.7], "range": [0.9, 0.7, 0.6], "range_without_RPBE": [0.8, 0.6, 0.5]}}, "backward": {"rev-vdW-DF2_zero_point_change_to_the_top_eV": -0.11, "rev-vdW-DF2_prefactor_over_the_top_at_300_°C_per_s": "2.2e+12", "log10_rate_constant_per_s": {"rev-vdW-DF2": [1.9, 3.8, 5.2], "r²SCAN+rVV10": [1.3, 3.3, 4.7], "optB88-vdW": [0.5, 2.7, 4.2], "RPBE": [-0.1, 2.1, 3.7], "range": [2.0, 1.7, 1.5], "range_without_RPBE": [1.4, 1.1, 1.0]}}}, "in_rev-vdW-DF2": {"apart": {"WCp2*": "W to 4 W; C to 1 W (×4); C to 2 W; C to 3 W", "W(cyclo[CCHCHCHCH])(Cp)*": "W to 4 W; C to 1 W (×3); C to 2 W (×2)", "H*": "H to 3 W"}, "along_the_path": {"before": {"eV_against_the_top_on_the_structures_mesh": -0.36, "parting_C16–H17_Å": 1.12, "bonded": "W to 4 W; C to 2 W; C to 1 W (×4); C to 3 W"}, "top": {"eV_against_the_top_on_the_structures_mesh": 0.0, "parting_C16–H17_Å": 1.53, "bonded": "W to 4 W; C to 2 W; C to 1 W (×4); C to 3 W; H to 1 W"}, "after": {"eV_against_the_top_on_the_structures_mesh": -0.68, "parting_C16–H17_Å": 2.47, "bonded": "W to 4 W; C to 2 W; C to 1 W (×4); C to 3 W; H to 3 W"}}, "at_the_top": {"bonds_to_the_slab_Å": {"W1–W(s)": [2.6, 2.6, 2.76, 2.98], "C2–W(s)": [2.3, 2.43], "C4–W(s)": [2.17], "C6–W(s)": [2.41], "C8–W(s)": [2.17], "C10–W(s)": [2.48, 2.59, 2.6], "C16–W(s)": [2.22], "H17–W(s)": [1.86]}, "own_bonds_Å": {"W1–C4": 2.42, "C2–C4": 1.53, "C4–C6": 1.51, "C6–C8": 1.45, "C2–C10": 1.53, "C8–C10": 1.48, "W1–C12": 2.41, "W1–C14": 2.33, "C12–C14": 1.42, "W1–C16": 2.24, "C14–C16": 1.45, "W1–C18": 2.35, "C16–C18": 1.45, "W1–C20": 2.42, "C12–C20": 1.43, "C18–C20": 1.42}, "bader_charge_e": -1.53, "bader_charges_e": {"W1": 0.62, "C2": -0.34, "C4": -0.4, "C6": -0.25, "C8": -0.21, "C10": -0.34, "C12": -0.14, "C14": -0.14, "C16": -0.4, "C18": -0.12, "C20": -0.14}, "work_function_eV": {"clean": 5.04, "with_it": 4.1}, "d_band_centre_of_the_bonded_atoms_when_clean_eV": 0.01, "largest_move_of_a_slab_atom_Å": 0.17, "wavenumbers_cm-1": "1025i 71 86 97 118 145 156 185 209 217 245 264 299 328 343 391 427 469 547 559 640 666 673 694 768 770 777 783 810 818 826 832 857 883 892 923 944 971 979 996 1019 1040 1091 1094 1157 1161 1166 1234 1258 1268 1321 1377 1380 1564 2757 2939 2953 2992 3089 3116 3120 3130 3139", "structure_Å": "W1 0.00 0.00 2.00; C2 -3.26 1.45 1.99; H3 -3.74 0.67 2.60; C4 -1.77 1.62 2.28; H5 -1.47 1.22 3.28; C6 -1.53 3.10 2.10; H7 -0.59 3.53 2.48; C8 -2.79 3.82 2.24; H9 -2.94 4.72 2.83; C10 -3.88 2.86 1.95; H11 -4.84 3.04 2.46; C12 0.28 -1.06 4.14; H13 -0.54 -1.23 4.84; C14 0.69 -1.93 3.10; H15 0.25 -2.90 2.86; C16 1.78 -1.31 2.38; H17 2.66 -2.29 1.60; C18 2.08 -0.08 3.09; H19 2.88 0.61 2.83; C20 1.14 0.09 4.13; H21 1.08 0.93 4.81; W(s) -0.85 -1.46 0.03; W(s) -1.70 1.15 0.16; W(s) 1.91 -1.37 0.16; W(s) 1.11 1.27 0.02; W(s) -4.44 1.21 0.03; W(s) -2.60 3.87 0.08; W(s) -5.36 3.79 0.03"}}, "notes": ["Whatever has over nine atoms other than H is in a wider cell than the rest. Each energy is taken against its own cell's clean slab."], "doubts": ["Some of these results are doubtful; see the notes after them."], "notes_on_the_results": {"doubts": ["WCp2* has a ring that lies on the slab, and holds its W by only one carbon, so it's well on the way to splitting.", "W(cyclo[CCHCHCHCH])(Cp)* has a ring that lies on the slab, and holds its W by only one carbon, so it's well on the way to splitting."]}, "run_times": ["a search for a fragment's poses with the learned potential PET-MAD (121 atoms): 805 s on 16 vCPUs (AMD EPYC).", "a search for a step's saddles with the learned potential PET-MAD (121 atoms): 615 s on 16 vCPUs (AMD EPYC).", "rev-vdW-DF2 search for a saddle and its ends in our DFT code, with the learned potential PET-MAD choosing the steps, 2 runs (121 atoms): 2,225 to 3,277 s each on 16 vCPUs (Intel Xeon).", "rev-vdW-DF2 relaxation of a slab in our DFT code (100 atoms): 89 s on 16 vCPUs (AMD EPYC).", "rev-vdW-DF2 single point on a slab in our DFT code, with a search for lower electronic states, 3 runs (100 to 121 atoms): 66 to 1,211 s each on 16 vCPUs (AMD EPYC, Intel Xeon).", "r²SCAN+rVV10 single point on a slab in our DFT code, with a search for lower electronic states, 2 runs (100 to 121 atoms): 345 to 385 s each on 16 vCPUs (AMD EPYC).", "optB88-vdW single point on a slab in our DFT code, with a search for lower electronic states, 2 runs (100 to 121 atoms): 130 to 484 s each on 16 vCPUs (AMD EPYC, Intel Xeon).", "RPBE single point on a slab in our DFT code, with a search for lower electronic states, 2 runs (100 to 121 atoms): 88 to 159 s each on 16 vCPUs (AMD EPYC, Intel Xeon).", "searches for saddles and their ends with a learned potential, and not DFT (121 atoms): 7 s on one shared H100.", "rev-vdW-DF2 force constants of an adsorbate by finite differences in our DFT code, 4 runs (121 atoms): 1,281 to 3,522 s each on 16 vCPUs (AMD EPYC, Intel Xeon)."]}